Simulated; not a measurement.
{"formula": "MnRuSi2", "space_group": "P4/mmm", "property": "orbital make-up of the electronic states", "method": {"name": "r²SCAN, with Löwdin's projections of the states", "program": "our DFT code", "known_error": "In our tests on 61 crystals, our DFT code and VASP agreed within 0.05 eV on a centre and 1 point on a share nine times in ten, but another choice of orbitals often changes a share by 10 to 60% of itself, and typically moves a centre by 0.1 eV, or by 0.3 for an early metal's d and 0.7 for a metal's p."}, "notes": ["Our DFT code projects the states on free atoms' orbitals, made orthogonal by Löwdin's method, and our own script averages over energy, so counts and shares are approximate.", "A shell's centre is the mean energy of the middle 80% of its filled states, over all its element's atoms, and its marks are the means around their 10% and 90% points. Its count includes its share of the bonds, so a formally empty shell has one too.", "Energies are from the Fermi level, and states are counted down to −12 eV, or −17 for Si 3p. A shell may have gaps between its marks, so its centre is a mean and needn't be a level. Weight in a distant band can pull a mark far out, and the centre too.", "Densities of states are of both spins, and are converged to about 5%, except beside narrow peaks and in dips. Those at the Fermi level are averaged over about 0.1 eV, so beside a steep edge they take in its tail.", "The rest of the states lies in shells that aren't named, such as most elements' outer s, or in no orbital, as between the atoms. Most metals' empty p shells aren't projected on, so their neighbours' counts and shares take in part of that weight.", "The remaining notes are on the crystal's structure and ground state.", "r²SCAN can give a metal moments that are too large, or that the real one lacks, and can choose the wrong order."], "structure": {"cell": {"a": 2.846, "c": 5.669}, "sites": [["Mn", "1a", 0, 0, 0], ["Ru", "1b", 0, 0, 0.5], ["Si", "2h", 0.5, 0.5, 0.233]], "relaxed_in": "r²SCAN", "starting_structure": "a calculated one from the Alexandria database"}, "values": {"filled_shells": {"Mn 3d": {"electrons_per_atom": 6.3, "centre_eV": -1.86, "lower_mark_eV": -5.3, "upper_mark_eV": -0.5}, "Ru 4d": {"electrons_per_atom": 7.6, "centre_eV": -3.1, "lower_mark_eV": -6.9, "upper_mark_eV": -0.9}, "Si 3p": {"electrons_per_atom": 2.7, "centre_eV": -5.17, "lower_mark_eV": -9.3, "upper_mark_eV": -1.5}}, "states_at_the_fermi_level_per_eV_per_atom": 0.42, "mean_states_per_eV_per_atom_in_ranges_from_the_fermi_level": {"−1.5 to 0 eV": 0.91, "−0.3 to 0 eV": 0.47, "0 to 0.3 eV": 0.4, "0 to 1.5 eV": 0.28}, "shares_at_the_fermi_level_percent": {"Mn 3d": 58, "Ru 4d": 20, "Si 3p": 10, "the rest": 12}, "states_at_the_fermi_level_per_eV_per_atom_of_its_element": {"Mn 3d": 0.98, "Ru 4d": 0.33, "Si 3p": 0.083}}, "ground_state": {"method": "r²SCAN", "program": "our DFT code", "energy_above_hull_meV_per_atom": 129, "magnetic_order": "ferromagnetic"}, "notes_on_the_results": {"notes": ["Within 1.5 eV of the Fermi level the density of states, per eV and atom and averaged over about 0.1 eV, is highest (1.22) at −1.25 eV. It stays above half of that from −2.63 to −0.33 eV, which reaches beyond those 1.5 eV. Within 1.5 eV of the Fermi level it is lowest (0.11) at +0.80 eV."]}, "run_times": {"this_property": ["Our DFT code, r²SCAN single point with density of states (4 atoms, 864 k-points, 6,348-point k-mesh for the density of states, spin-polarised): 40 s on 4 vCPUs (AMD EPYC).", "Our DFT code, r²SCAN single point with density of states (4 atoms, 3,610 k-points, 6,348-point k-mesh for the density of states, spin-polarised): 25 s on 16 vCPUs (AMD EPYC).", "Together these used 9.3 vCPU-minutes."]}}